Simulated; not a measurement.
{"formula": "LaCeO2Br2", "space_group": "P4mm", "property": "refractive index and optical absorption", "method": {"name": "r²SCAN+rVV10 by independent particles, moved to HSE06's gap, without excitons, local fields, phonons or spin–orbit coupling", "program": "dft", "known_error": "We have no test on magnets, and in our tests on 54 other crystals with direct gaps over 1.2 eV, it missed the refractive index measured below the gap by 3% on average."}, "notes": ["Spin–orbit coupling, which is left out, splits a partly filled f shell, and may change the gap and this spectrum markedly.", "The onsets share the error of HSE06's gap. We have no test on such magnets, and in our tests on 44 magnetic insulators of 3d metals HSE06 missed the measured gap by 0.7 eV on average.", "The remaining notes are on the crystal's structure and ground state.", "r²SCAN leaves the 4f electron of trivalent Ce at the Fermi level, which can make an insulator a metal. A partly filled 4f shell has several states in r²SCAN, and a calculation can end in one that is up to 0.1 eV per atom above the lowest.", "Beside the open 4f shell of trivalent Ce, Eu or Yb, the gap in r²SCAN+rVV10 usually opens at the 4f levels, and was 4 to 8 times too narrow in our tests on five oxides.", "r²SCAN+rVV10 can choose the wrong magnetic order, or give one to a crystal that really has none."], "caution": "Some of these results are doubtful; see the notes after them.", "structure": {"cell": {"a": 4.122, "c": 7.399}, "sites": [["La", "1a", 0, 0, 0], ["Ce", "1b", 0.5, 0.5, 0.321], ["O", "2c", 0.5, 0, 0.1637], ["Br", "1a", 0, 0, 0.5226], ["Br", "1b", 0.5, 0.5, 0.7992]], "relaxed_in": "r²SCAN+rVV10", "starting_structure": "a calculated one from the Open Quantum Materials Database"}, "values": {"refractive_index_at_long_wavelengths": 1.95, "electronic_permittivity": 3.79, "refractive_index_at_589_nm": 1.97, "refractive_index_at_589_nm_by_polarisation": {"across c": 1.99, "along c": 1.95}, "birefringence_at_long_wavelengths": 0.04, "birefringence_at_589_nm": 0.042, "abbe_number": 52, "onset_of_direct_absorption_at_1_per_μm_eV": 4.63, "onset_above_band_gap_eV": 1.09, "onset_of_direct_absorption_at_10_per_μm_eV": 7.2, "direct_absorption_at_589_nm_per_μm": 0, "efficiency_of_an_ideal_solar_cell_0.5_μm_thick_by_direct_absorption_percent": 0.2}, "ground_state": {"method": "r²SCAN+rVV10", "program": "dft", "energy_above_hull_meV_per_atom": 1, "magnetic_order": "antiferromagnetic"}, "notes_on_the_results": {"notes": ["Every transition is moved up by 2.74 eV, which makes the least direct gap 3.55 eV, as in HSE06. That is also its band gap, to within 0.02 eV.", "The transition across r²SCAN+rVV10's least direct gap is forbidden or nearly so: its Kane energy 2|p|²/m is under 0.01 eV. No transition at that point up to 3.0 eV higher has a mean Kane energy of 1 eV.", "Direct absorption that is under 1 per μm, but can still matter in a thick piece, begins at the least direct gap of 3.55 eV.", "Some polarisation reaches 1 per μm at 3.82 eV, but from 3.98 to 4.39 eV none does, and only at 5.36 eV do they all. By axis, it is first reached at 4.42 eV across c and 5.36 eV along c. In between, the strongest absorption falls back to 0.00 per μm, at 4.08 eV.", "Up to 11 eV, the mean ε₂, smoothed by 0.1 eV, has a peak of 6.5 at 9.8 eV.", "The shift exceeds the gap that it corrects, so the strength of the absorption near the edge is uncertain. Where that absorption is strong, the index is uncertain too, even at long wavelengths. In a magnet one shift for all transitions is crude, and those within an ion's own shell, which colour many such crystals, are missing. r²SCAN+rVV10 misplaces the f levels of La and Ce, so the transitions from or to them are unreliable.", "The order of its spins splits polarisations that the given structure makes alike, so the spread of the onsets is unsure, and the birefringence may owe something to that order.", "A weaker band lies below the main absorption, and the onset at 1 per μm may be either's.", "The remaining notes are on the crystal's structure and ground state.", "The crystal's strongest bonds, judged by their lengths, formed layers before its relaxation, and now form a three-dimensional network."]}, "run_times": {"this_property": ["HSE06 single point with band energies (12 atoms, 45 k-points, bands at 7 k-points, spin-polarised): 14 min on 16 vCPUs (Intel Xeon).", "r²SCAN+rVV10 single point with independent-particle optics, 2 runs (12 atoms, 160 k-points, spin-polarised): 63 s (1 k-point for the optics, 66 empty bands) and 7.0 min (97 empty bands, k·p interpolation between the k-points) on 16 vCPUs (Intel Xeon).", "Together these used 5.8 vCPU-hours."]}}